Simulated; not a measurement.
{"formula": "SrCa2Cu2", "space_group": "Cmc2_1", "property": "optical response and colour of a metal", "method": {"name": "r²SCAN+rVV10", "program": "dft", "known_error": "In our tests on 21 metals, its reflectance near 633 nm missed the measured one by 4 percentage points in the median, but by 19 to 28 in copper, TiN and AuAl₂, and in an earlier test by 38 in VN."}, "notes": ["The spectrum is that of independent particles, without local fields or spin–orbit coupling. The free electrons' damping isn't calculated, but taken as 0.1 eV. The transitions between bands are smeared by 0.1 eV, and their lifetimes, which would smooth peaks and dips, are left out.", "A reflectance is a flat surface's at normal incidence, and the colour is that of its mirror reflection in daylight. They and ε are means over polarisations. The film is free-standing and has that mean ε, and the sunlight is AM1.5G. The sphere is far smaller than the wavelength, and a value for a range is a mean over photon energy.", "r²SCAN+rVV10 puts the filled d bands of Cu too high, so any transitions from them begin too low, in a true metal by some tenths of an eV. Local fields would change ε most for light polarised perpendicular to its layers.", "The lowest plasmon is taken as the first energy at which ε₁ rises through zero with an ε₂ under 2, or under 5 if that zero is sharp. The strongest peak of energy loss can lie far higher. Over 8 eV ε₁ often grazes zero, so the plasmon can be many eV wide, and another zero could have counted. Its energy hasn't been tested against measurement."], "structure": {"cell": {"a": 4.23, "b": 22.42, "c": 6.172}, "sites": [["Sr", "4a", 0, 0.1026, 0], ["Ca", "4a", 0, 0.2722, 0.2288], ["Ca", "4a", 0, 0.4412, 0.9963], ["Cu", "4a", 0, 0.1556, 0.4722], ["Cu", "4a", 0, 0.3246, 0.7802]], "relaxed_in": "r²SCAN+rVV10", "starting_structure": "a calculated one from the Alexandria database"}, "values": {"unscreened_plasma_energy_of_free_electrons_eV": 3.12, "least_unscreened_plasma_energy_over_polarisations_eV": 2.83, "polarisation_of_plasmon_and_onset": "along a", "lowest_plasmon_eV": 8.3, "interband_onset_eV": null, "reflectance_percent": {"450 nm": 58, "550 nm": 67, "633 nm": 72, "650 nm": 72}, "permittivity_at_633_nm": {"ε1": -9.9, "ε2": 7.0}, "interband_ε2": {"0.5 eV": 98, "0.75 eV": 54, "1 eV": 29, "1.25 eV": 19, "1.5 eV": 13, "2 eV": 6.5, "3 eV": 3.3, "5 eV": 2.3}, "plasmonic_quality_−ε1/ε2_at_633_nm": 1.4, "colour_CIELAB": {"L*": 86, "a*": -1, "b*": 9, "C*": 9}, "sunlight_absorbed_by_an_opaque_piece_percent": 30, "daylight_through_a_10_nm_film_percent": 51, "width_of_hyperbolic_range_eV": 0.0, "absorption_of_a_small_sphere_in_water_um2_per_um3": {"400 to 700 nm": 49, "700 to 1350 nm": 5.3}, "mean_interband_ε2_from_800_to_2500_nm": 38}, "ground_state": {"method": "r²SCAN+rVV10", "program": "dft", "energy_above_hull_meV_per_atom": 22, "magnetic_order": "none"}, "notes_on_the_results": {"notes": ["The free electrons' plasma energy is 3.12 eV (3.4 along a, 3.2 along b and 2.8 along c). The plasmon is given for light polarised along a, where the crystal conducts best. With the transitions between bands, the lowest plasmon lies at 8.30 eV, where that polarisation's ε₁ rises through zero and ε₂, with the free electrons' part, is 0.98. By axis, the lowest plasmons are: none under 8 eV along a, none under 8 eV along b and 6.06 eV along c.", "For light polarised along a, the ε₂ of the transitions between bands is already over 1 at 0.3 eV, the lowest energy that is looked at, so no onset is given. A clear window, in which it stays under 1 just above the plasmon, is looked for only where the plasmon lies under 5 eV.", "At 633 nm, depending on the polarisation, it reflects 78% along a, 69% along b and 69% along c, a contrast of 9 points.", "Between 0.5 and 5 eV, a small sphere of it in water absorbs with its most prominent peak at 4.16 eV, where its cross-section for each volume is 111 μm² per μm³ and ε is −1.9 + 2.1i for the polarisation that absorbs most. The sphere's plasmon needs ε₁ near −3.5 and a small ε₂.", "From 6.06 eV to 6.57 eV, ε₁ is negative for one polarisation and positive for another. But to count as hyperbolic it has to be larger in size than ε₂ in both, and no such range is 0.05 eV wide. Within that stretch it comes nearest at 6.20 eV, where ε is −0.16 + 1.7i along a, −0.30 + 2.2i along b and 0.09 + 1.7i along c."]}, "run_times": {"this_property": ["r²SCAN+rVV10 single point with independent-particle optics (10 atoms, 200 k-points, 180 bands, k·p interpolation between the k-points): 3.7 min on 4 vCPUs (AMD EPYC)."]}}